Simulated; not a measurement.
{"formula": "NaSnClF2", "space_group": "P2_1/m", "property": "spin–orbit splittings at the band edges", "method": {"name": "r²SCAN with spin–orbit coupling", "program": "dft", "known_error": "In our tests on 11 semiconductors with no atom heavier than tellurium, r²SCAN's split-off energies were typically 5% under the measured ones (in Carrier and Wei, arXiv:cond-mat/0403409), while its gaps are usually too narrow, and its spin splittings have had only one test against measurement (Sakano et al., arXiv:1205.3005)."}, "notes": ["The bands, and so the gap, were made self-consistent with spin–orbit coupling, with no atom moved.", "The crystal has an inversion, which with time reversal keeps every level twofold, so no band's spins are split.", "Coordinates of k are in the reciprocal axes of the conventional cell.", "The remaining notes are on the crystal's structure and ground state.", "The gap of a halide in r²SCAN is typically 25 to 35% too narrow, by our tests."], "structure": {"cell": {"a": 6.234, "b": 3.935, "c": 7.948, "beta": 100.9}, "sites": [["Na", "2e", 0.1871, 0.25, 0.4204], ["Sn", "2e", 0.2189, 0.25, 0.8853], ["Cl", "2e", 0.5911, 0.25, 0.3254], ["F", "2e", 0.974, 0.25, 0.1065], ["F", "2e", 0.9965, 0.25, 0.6559]], "relaxed_in": "r²SCAN", "starting_structure": "a calculated one from the Alexandria database"}, "values": {"r²SCAN_gap_without_the_coupling_eV": 3.9, "r²SCAN_gap_with_the_coupling_eV": 3.87, "valence_top_at": "near k = (0.06, 0, 0.13)", "conduction_bottom_at": "near k = (0.5, 0.37, −0.5)", "valence_spin_splitting_meV": 0, "valence_spin_splitting_coefficient_α_eV_Å": 0, "conduction_spin_splitting_meV": 0, "conduction_spin_splitting_coefficient_α_eV_Å": 0}, "ground_state": {"method": "r²SCAN", "program": "dft", "energy_above_hull_meV_per_atom": 14, "magnetic_order": "none"}, "notes_on_the_results": {"notes": ["Without the coupling, neither edge is a threefold level that lies clear of the other bands, so no split-off energy is given."]}, "run_times": {"this_property": ["r²SCAN+SOC single point with band energies (10 atoms, 48 k-points, with a search for the band edges over many further k-points): 6 s on 16 vCPUs (AMD EPYC)."]}}